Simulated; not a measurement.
{"formula": "NiMn4O8", "space_group": "C2/m", "property": "surface energy and band edges", "of": {"face": "(2 0 -1)", "termination": "half a plane of Ni, with 2 O at 1.32 Å beneath it as cut"}, "method": {"name": "r²SCAN+U (U = 2.4 eV on Ni and 1.7 eV on Mn) on a slab, with HSE06 for the band edges that are marked so", "program": "dft", "known_error": "Magnets with a gap are untested, and on ten faces of other crystals ionisation energies were on average 0.8 eV too low in r²SCAN and 0.4 eV off in HSE06, and up to 1.7 and 1.1 too low. No slab in those tests had a U."}, "notes": ["The slab was started in the crystal's magnetic order, and no other was tried at the face.", "The band edges are the crystal's own, and leave out the face's states in the gap.", "The moments are sizes, for each element's outermost atoms, however deep those lie. Each is within a sphere whose radius is about 0.4 of its atom's shortest bond, so a change in that bond at the face changes the value by that alone.", "The cut leaves half of one plane on each side, and a face that ends in a whole plane can have very different values.", "The cut breaks 9.9 Ni–O (2.07 to 2.10 Å) bonds per nm², for the two new faces together.", "In the slab's middle, the orbitals that have a U started from the crystal's own filling. Near its faces they went on from a thinner slab's, which had started from that too. The free atoms were slightly shaken. The outer ions' other fillings weren't searched, and one may lie lower.", "The slab is bare and stoichiometric. A learned potential (PET-OMat) chose its cut and starting positions, from which r²SCAN+U relaxed it, with its middle held. A reconstruction may have been missed.", "The remaining notes are on the crystal's structure and ground state.", "In our tests on oxides, the gap in r²SCAN with a U missed measured ones by 0.5 eV on average, and was about as often too wide as too narrow.", "r²SCAN+U can choose the wrong magnetic order, or give one to a crystal that really has none."], "caution": "Some of these results are doubtful; see the notes after them.", "structure": {"cell": {"a": 9.719, "b": 5.674, "c": 6.759, "beta": 128.57}, "sites": [["Ni", "2a", 0, 0, 0], ["Mn", "4h", 0, 0.2521, 0.5], ["Mn", "4i", 0.2714, 0, 0.0047], ["O", "4i", 0.0196, 0, 0.7073], ["O", "4i", 0.4997, 0, 0.6912], ["O", "8j", 0.2074, 0.2308, 0.1422]], "relaxed_in": "r²SCAN+U (U = 2.4 eV on Ni and 1.7 eV on Mn)", "starting_structure": "a calculated one from the Alexandria database", "slab": {"atoms": 130, "thickness_A": 24.1, "surface_cell": {"a": 6.03, "b": 10.04, "gamma": 94.0}}}, "values": {"surface_energy_J_per_m2": 0.83, "ionisation_energy_eV": 5.38, "electron_affinity_eV": 3.9, "ionisation_energy_hse06_eV": 6.14, "electron_affinity_hse06_eV": 3.41, "gap_at_face_eV": 1.08, "filled_surface_states_above_valence_top_eV": 0.18, "empty_surface_states_below_conduction_bottom_eV": 0.22, "tensile_surface_stress_averaged_over_directions_N_per_m": -0.2, "outer_atoms_move_out_from_slab_middle_A": {"Ni": -0.26}, "moment_within_spheres_of_topmost_atoms_μB": {"Ni": 1.51, "Mn": 2.6}, "their_moment_within_spheres_in_the_crystal_μB": {"Ni": 1.66, "Mn": 2.65}}, "ground_state": {"method": "r²SCAN+U", "program": "dft", "energy_above_hull_meV_per_atom": 61, "magnetic_order": "ferrimagnetic"}, "notes_on_the_results": {"notes": ["In HSE06 the crystal and the slab may have their open shells in different states, so its band edges are less sure.", "The remaining notes are on the crystal's structure and ground state.", "Learned potentials relaxed some other structures of this formula and put them higher, and DFT didn't calculate them, so one may still be lower."]}, "run_times": {"this_property": ["The learned potential PET-OMat, first guess at the structure, which DFT may not use (13 atoms): 10 s on 4 vCPUs (Intel Xeon).", "The learned potential PET-OMat, screening and relaxations of candidate slabs, 4 runs (at most 96 atoms): from 79 s (1 face) to 4.4 min (14 faces) on 16 vCPUs (AMD EPYC), summing to 8.9 min.", "r²SCAN+U single point, 16 runs (spin-polarised): from 17 s (26 atoms, 40 k-points) to 7.3 min (130 atoms, 8 k-points, cell with vacuum) on 16 vCPUs, summing to 33 min.", "r²SCAN+U single point, 3 runs (13 atoms, spin-polarised): from 26 s (80 k-points) to 32 s (84 k-points) on 4 vCPUs (Intel Xeon), summing to 89 s.", "r²SCAN+U single point (130 atoms, 54 k-points, spin-polarised, cell with vacuum): 33 min on 32 vCPUs (Intel Xeon).", "r²SCAN+U relaxation in a fixed cell, 9 runs (spin-polarised): from 19 s (13 atoms, 84 k-points, 5 steps) to 4.7 min (130 atoms, 6 k-points, cell with vacuum, 6 steps) on 16 vCPUs, summing to 17 min.", "r²SCAN+U single point with band energies, 3 runs (spin-polarised, cell with vacuum): from 3.0 min (65 atoms, 12 k-points, bands at 29 k-points) to 7.5 min (130 atoms, 8 k-points, bands at 17 k-points) on 16 vCPUs, summing to 17 min.", "r²SCAN+U single point with band energies (13 atoms, 45 k-points, bands at 1 k-point, spin-polarised): 18 s on 4 vCPUs (Intel Xeon).", "HSE06 single point with band energies (13 atoms, 45 k-points, bands at 4 k-points, spin-polarised): 24 s on 16 vCPUs (AMD EPYC).", "HSE06 single point, 2 runs (spin-polarised, cell with vacuum): 31 min (39 atoms, 6 k-points) and 68 min (52 atoms, 4 k-points) on 16 vCPUs.", "HSE06 single point (78 atoms, 4 k-points, spin-polarised, cell with vacuum): 75 min on 32 vCPUs (AMD EPYC).", "Together these used 105 vCPU-hours.", "These runs were for 5 cuts of its faces together."]}}